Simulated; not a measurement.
{"formula": "Ca3TeO6", "space_group": "R3", "property": "refractive index and optical absorption", "method": {"name": "r²SCAN by independent particles, moved to HSE06's gap, without excitons, local fields, phonons or spin–orbit coupling", "program": "dft", "known_error": "In our tests on 54 crystals with direct gaps over 1.2 eV, it missed the refractive index measured below the gap by 3% on average, while Abbe numbers were about a quarter too high, and absorption near the edge was often only half the measured."}, "notes": ["If p, d or f levels of Te form a band edge, spin–orbit coupling mixes them, which can brighten a weak or forbidden transition, though not one that parity forbids.", "The remaining notes are on the crystal's structure and ground state.", "The gap in r²SCAN is typically 20 to 30% too narrow, by our tests."], "caution": "The crystal's structure or ground state is in some doubt; see the notes after the results.", "structure": {"cell": {"a": 5.683, "c": 14.354}, "sites": [["Ca", "3a", 0, 0, 0], ["Ca", "3a", 0, 0, 0.2253], ["Ca", "3a", 0, 0, 0.4968], ["Te", "3a", 0, 0, 0.7171], ["O", "9b", 0.022, 0.6102, 0.4551], ["O", "9b", 0.0845, 0.3807, 0.3007]], "relaxed_in": "r²SCAN", "starting_structure": "a calculated one from the Alexandria database"}, "values": {"refractive_index_at_long_wavelengths": 1.81, "electronic_permittivity": 3.26, "refractive_index_at_589_nm": 1.83, "refractive_index_at_589_nm_by_polarisation": {"across c": 1.84, "along c": 1.82}, "birefringence_at_long_wavelengths": 0.021, "birefringence_at_589_nm": 0.022, "abbe_number": 48, "onset_of_direct_absorption_at_1_per_μm_eV": 5.69, "onset_above_band_gap_eV": 0.43, "onset_of_direct_absorption_at_10_per_μm_eV": 6.02, "direct_absorption_at_589_nm_per_μm": 0, "efficiency_of_an_ideal_solar_cell_0.5_μm_thick_by_direct_absorption_percent": 0.0}, "ground_state": {"method": "r²SCAN", "program": "dft", "energy_above_hull_meV_per_atom": 32, "magnetic_order": "none"}, "notes_on_the_results": {"notes": ["Every transition is moved up by 1.09 eV, which makes the least direct gap 5.56 eV, as in HSE06. The band gap in HSE06 is 5.26 eV, and without phonons nothing is absorbed between the two.", "The transition across r²SCAN's least direct gap, at Γ, is weak: its Kane energy 2|p|²/m is 0.27 eV, as a mean over polarisations (0.35 across c and 0.09 along c). That is summed over the 3 transitions within about 0.03 eV of the lowest. The first transition at that point whose mean Kane energy is 1 eV or more lies 0.20 eV higher.", "The polarisations' onsets lie close together: their spread, from where one reaches 1 per μm to where all do, is 0.01 eV.", "Up to 13 eV, the mean ε₂, smoothed by 0.1 eV, has peaks of 2.1 at 6.8 eV and 7.6 at 10.5 eV.", "The onsets share the error of HSE06's gap. In our tests on crystals other than halides to which it gave 4 to 6 eV, HSE06 missed 14 measured band gaps by 0.4 eV on average, nearly always too narrow, and 28 edges of absorption by as much, either way.", "The remaining notes are on the crystal's structure and ground state.", "The crystal lies 32 meV per atom above another structure of this formula, one built by analogy with a form of Mg₃TeO₆, in space group R-3.", "Another structure of this formula, one from the Materials Project in space group P2_1/c, lies 30 meV per atom below the crystal."]}, "run_times": {"this_property": ["HSE06 single point with band energies (10 atoms, 50 k-points, bands at 2 k-points): 18 s on 16 vCPUs (AMD EPYC).", "r²SCAN single point with independent-particle optics (10 atoms, 5×5×5 k-mesh, 86 bands, k·p interpolation between the k-points): 27 s on 4 vCPUs (AMD EPYC).", "r²SCAN single point with independent-particle optics (10 atoms, 5×5×5 k-mesh, 1 k-point for the optics, 33 empty bands): 11 s on 4 vCPUs (AMD EPYC).", "Together these used 7.3 vCPU-minutes."]}}